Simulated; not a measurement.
{"property": "the formation energy and dipole of a step, from a vicinal face", "crystal": "WSi₂, in the C11b structure", "terrace": "(110)", "step": "the step along [001]", "vicinal_face": "(320)", "PBEsol_sizes_ang": {"terraces' width": 11.33, "step's period": 7.82, "step's height": 2.27}, "series": ["The step along [001] on WSi₂(110), by the terraces' width", "The step along [001] between (110) terraces, on the (320) faces of C11b crystals, by the crystal"], "method": "Plane-wave PAW DFT in VASP 6.6.1, in r²SCAN+rVV10, PBEsol, RPBE and LDA, with the datasets Si and W_sv (made for PBE), a cutoff of 400 eV and 0.3 eV of first-order Methfessel–Paxton smearing, from which the energies are extrapolated to none. In rVV10, b is 11.95. PBEsol relaxed the atoms, keeping their symmetry, until no force passed 0.010 eV/Å, with rough real-space projectors and 12 k-points in the whole zone. Each method's energy is a single point on that structure, stretched to the method's own bulk lattice, on 48 k-points in PBEsol and as dense a mesh in the others. Each slab's energy includes a small correction for the truncation of its Ewald sum. The runs have no spin. There is no spin–orbit, zero-point or thermal term. No reconstruction was tried, though some real faces and edges have one.", "definitions": "A vicinal face is a regular staircase of terraces and steps, each one layer high. The step's energy is the face's energy less that of its terraces, for each period or length of step, so it includes the steps' interaction at this spacing. The terraces' part is read from a straight line through the energies of relaxed flat slabs of 4 to 11 layers, whose single points have 625 k-points, at as many W atoms for the area projected on the terrace. That fit, and the mean that gives the terrace's work function, weight the thicker slabs more. No edge with partly filled rows or swapped atoms was tried. The dipole is the fall in the work function from the flat terrace's, times the face's area for each period of step and the vacuum's permittivity, and is positive with its positive end outward. Each slab was cut from the bulk crystal with a centre of inversion, so that its two faces are alike, and no atom is held. Lengths are in Å, and atoms are listed from the outermost in. Neighbours are those within 3.13 Å as cut. An atom's move and the mean change in its distances to them are from the slab as cut. Its d centre is the mean energy of its filled d states, relative to the Fermi level.", "known_errors": "This method missed our check against 13 measured step energies, some of which are free energies at high temperature. r²SCAN+rVV10's median error was 17% (PBEsol 11%, LDA 14%, RPBE 41%), within our mark of 20%, but only 61% of clearly different pairs came in the right order, where we asked for 80%. Its eight values on Cu, Ag, Pt and Pb were all within 20%, and two on TiN(100) within 31%. On Nb(110) it was five times the measured value, whose surface probably held oxygen. Its dipoles were 28% under the measured one on Cu(111), and 76% under on Pt(111). In PBEsol tests, steps' energies on Cu(111), Cu(100), Ru(0001), Mo(110) and Ir(111) stayed within ±1.5% in slabs 16 to 24 Å thick. Al's were up to 17% higher at 18 Å than at 24 Å with a denser k-mesh and wider smearing, and their dipoles were up to 3.5 times as large, or of the other sign. From 24 to 36 Å, four of Al's then stayed within ±3%, though their dipoles still moved by 10 to 28%. One on Ir(110) varied by ±9% from 18 to 30 Å, one on Pb(100) by ±10% from 18 to 24 Å, and one on Pb(111) by ±13% from 18 to 36 Å. On wide terraces of Cu and Ag, a k-mesh 1.7 times as dense each way moved them by 1 to 3%. Relaxing in each method moved those on Cu, Ru, Mo and TiN(100) by at most 0.5%. None of 13 steps found a lower structure when shaken in a cell twice as long.", "step_energy_meV_per_period": {"r²SCAN+rVV10": 1090, "PBEsol": 1109, "RPBE": 847, "LDA": 1141}, "step_energy_meV_per_ang": {"r²SCAN+rVV10": 139.8, "PBEsol": 141.9, "RPBE": 107.4, "LDA": 146.4}, "agreement": "The methods agree on its sign, and their range is 28% of their mean.", "changes_in_PBEsol's_energy_per_period_in_numerical_checks": {"a slab about 13 Å thick in place of 18": "+48 meV (4%)", "a k-mesh about 1.25 times as coarse each way": "-1 meV (0%)", "the two flat slabs of the nearest thicknesses in place of the line through all": "-27 meV (2%)"}, "trial_with_spin": "In r²SCAN+rVV10, on the relaxation's k-mesh and begun with 1 μB on each transition-metal atom, the thinner slab kept no moment over 0.05 μB.", "vicinal_face's_surface_energy_J_per_m2": {"r²SCAN+rVV10": 2.854, "PBEsol": 2.703, "RPBE": 2.238, "LDA": 2.766}, "vicinal_face's_work_function_eV": {"r²SCAN+rVV10": 4.54, "PBEsol": 4.54, "RPBE": 4.35, "LDA": 4.72}, "step_dipole_debye_per_period": {"r²SCAN+rVV10": -0.571, "PBEsol": -0.396, "RPBE": -0.438, "LDA": -0.387}, "change_in_PBEsol's_dipole_on_the_thinner_slab": "-0.026 debye (7%)", "in_PBEsol": {"missing_neighbours_per_period_beyond_the_terraces'": 6.0, "fall_in_the_step's_energy_by_relaxation_meV_per_period": 154, "slab": {"face": "(320)", "atoms": {"W": 40, "Si": 80}, "thickness_in_the_terrace's_layers": 8.0, "cell_ang": [[7.819, 0.0, 0.0], [0.0, 11.554, 0.0], [0.0, 0.0, 29.3]], "upper_face's_atoms_that_lack_neighbours": ["Si at 7.24 8.55 23.33; 6 neighbours; moved by +0.07 -0.11 +0.02; bonds -0.1%", "Si at 4.49 8.55 23.33; 6 neighbours; moved by -0.07 -0.11 +0.02; bonds -0.1%", "W at 1.95 8.63 23.14; 6 neighbours; moved by +0.00 -0.04 -0.17; bonds -3.5%; d centre -2.22 eV", "Si at 3.23 6.44 22.82; 8 neighbours; moved by -0.03 -0.01 -0.05; bonds -1.0%", "Si at 0.68 6.44 22.82; 8 neighbours; moved by +0.03 -0.01 -0.05; bonds -1.0%", "W at 5.86 6.46 22.73; 8 neighbours; moved by +0.00 +0.01 -0.14; bonds -1.5%; d centre -2.39 eV", "Si at 7.12 4.22 22.42; 8 neighbours; moved by -0.04 -0.01 +0.00; bonds +0.2%", "Si at 4.61 4.22 22.42; 8 neighbours; moved by +0.04 -0.01 +0.00; bonds +0.2%", "W at 1.95 4.25 22.30; 8 neighbours; moved by +0.00 +0.03 -0.13; bonds -1.0%; d centre -2.38 eV", "Si at 3.21 1.99 22.00; 8 neighbours; moved by -0.05 -0.01 +0.02; bonds +0.3%", "Si at 0.70 1.99 22.00; 8 neighbours; moved by +0.05 -0.01 +0.02; bonds +0.3%", "W at 5.86 2.03 21.86; 8 neighbours; moved by +0.00 +0.03 -0.13; bonds -1.3%; d centre -2.35 eV", "Si at 7.13 11.35 21.64; 8 neighbours; moved by -0.04 +0.02 +0.11; bonds +0.6%", "Si at 4.60 11.35 21.64; 8 neighbours; moved by +0.04 +0.02 +0.11; bonds +0.6%", "W at 1.95 11.30 21.50; 8 neighbours; moved by +0.00 -0.03 -0.04; bonds -0.7%; d centre -2.40 eV"]}}, "terrace's_surface_energy_J_per_m2": {"r²SCAN+rVV10": 2.713, "PBEsol": 2.556, "RPBE": 2.132, "LDA": 2.613}, "terrace's_work_function_eV": {"r²SCAN+rVV10": 4.3, "PBEsol": 4.38, "RPBE": 4.17, "LDA": 4.56}, "bulk_lattices_ang": {"r²SCAN+rVV10": {"a": 3.209, "c": 7.799}, "PBEsol": {"a": 3.204, "c": 7.819}, "RPBE": {"a": 3.242, "c": 7.893}, "LDA": {"a": 3.194, "c": 7.792}}, "run_times": ["r²SCAN+rVV10 fit of a bulk lattice, in VASP (3 atoms): 1,597 s on 16 vCPUs (AMD EPYC).", "PBEsol fit of a bulk lattice, in VASP (3 atoms): 336 s on 16 vCPUs (AMD EPYC).", "RPBE fit of a bulk lattice, in VASP (3 atoms): 430 s on 16 vCPUs (AMD EPYC).", "LDA fit of a bulk lattice, in VASP (3 atoms): 586 s on 16 vCPUs (Intel Xeon).", "PBEsol relaxation of a slab, in VASP, 3 runs (33 to 120 atoms): 1,231 to 2,073 s each on 32 vCPUs (AMD EPYC).", "r²SCAN+rVV10 single point of a slab, in VASP, 3 runs (33 to 120 atoms): 711 to 10,131 s each on 32 vCPUs (AMD EPYC, Intel Xeon).", "PBEsol relaxation of a slab, in VASP, 7 runs (12 to 30 atoms): 367 to 2,693 s each on 16 vCPUs (AMD EPYC).", "r²SCAN+rVV10 single point of a slab, in VASP, 7 runs (12 to 30 atoms): 937 to 8,452 s each on 16 vCPUs (AMD EPYC, Intel Xeon).", "PBEsol single point of a slab, in VASP, 4 runs (33 to 120 atoms): 1,689 to 4,208 s each on 32 vCPUs (AMD EPYC, Intel Xeon).", "PBEsol single point of a slab, in VASP, 7 runs (12 to 30 atoms): 338 to 1,881 s each on 16 vCPUs (AMD EPYC).", "RPBE single point of a slab, in VASP, 2 runs (33 to 120 atoms): 1,084 to 4,960 s each on 32 vCPUs (Intel Xeon).", "RPBE single point of a slab, in VASP, 7 runs (12 to 30 atoms): 368 to 2,678 s each on 16 vCPUs (AMD EPYC, Intel Xeon).", "LDA single point of a slab, in VASP, 2 runs (33 to 120 atoms): 1,688 to 5,258 s each on 32 vCPUs (AMD EPYC).", "LDA single point of a slab, in VASP, 7 runs (12 to 30 atoms): 410 to 2,634 s each on 16 vCPUs (AMD EPYC)."]}